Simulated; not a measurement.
{"formula": "EuAl2Se4", "space_group": "Cccm", "property": "Bader charges", "method": {"name": "r²SCAN+rVV10, with Bader's analysis of the density", "program": "our DFT code", "known_error": "In our tests on over 100 crystals, our DFT code's and VASP's mean charges of an element differed by 0.01 e in the median, and by about 0.3 e at most, in perchlorates, where our DFT code's match a calculation with all the electrons."}, "notes": ["A Bader charge is not an oxidation state: in a salt it's usually smaller, and in an alloy it also counts how the atoms share the space.", "Our own script averages the atoms' charges, and gives any maximum of the density on a bond between two like atoms of a non-metal or metalloid to those atoms.", "The remaining notes are on the crystal's structure and ground state.", "r²SCAN can make the volume of a compound of divalent Eu 5% too small.", "r²SCAN puts europium's filled 4f states too high, so the real gap may be much wider than r²SCAN's.", "r²SCAN+rVV10 can choose the wrong magnetic order, or give one to a crystal that really has none."], "caution": "The crystal's structure or ground state is in some doubt; see the notes after the results.", "values": {"mean_charges_e": {"Eu": 1.5, "Al": 2.23, "Se": -1.49}, "mean_basin_volumes_Å3": {"Eu": 21.8, "Al": 6.0, "Se": 36.4}}, "structure": {"cell": {"a": 6.209, "b": 10.79, "c": 10.825}, "sites": [["Eu", "4a", 0, 0, 0.25], ["Al", "8l", 0.0012, 0.2595, 0], ["Se", "8k", 0.25, 0.25, 0.1692], ["Se", "8l", 0.236, 0.9187, 0]], "relaxed_in": "r²SCAN+rVV10", "starting_structure": "a calculated one from the Materials Project"}, "ground_state": {"method": "r²SCAN+rVV10", "program": "our DFT code", "energy_above_hull_meV_per_atom": 0, "magnetic_order": "ferromagnetic", "kind_of_order_is_decided_in_this_method": false}, "notes_on_the_results": {"notes": ["The remaining notes are on the crystal's structure and ground state.", "The magnetic order is undecided, since the lowest states are too close to rank with confidence.", "The gap depends on the order: in r²SCAN+rVV10 and on the same k-points, another state, with opposed spins and no net moment, has a gap that is 0.14 eV wider."]}, "run_times": {"this_property": ["Our DFT code, r²SCAN+rVV10 single point with Bader charges (14 atoms, 120 k-points, spin-polarised): 51 s on 16 vCPUs (AMD EPYC)."]}}